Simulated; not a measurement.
{"formula": "TiPdPt", "space_group": "Pnma", "property": "orbital make-up of the electronic states", "method": {"name": "r²SCAN, with Löwdin's projections of the states", "program": "our DFT code", "known_error": "In our tests on 61 crystals, our DFT code and VASP agreed within 0.05 eV on a centre and 1 point on a share nine times in ten, but another choice of orbitals often changes a share by 10 to 60% of itself, and typically moves a centre by 0.1 eV, or by 0.3 for an early metal's d and 0.7 for a metal's p."}, "notes": ["Our DFT code projects the states on free atoms' orbitals, made orthogonal by Löwdin's method, and our own script averages over energy, so counts and shares are approximate.", "A shell's centre is the mean energy of the middle 80% of its filled states, over all its element's atoms, and its marks are the means around their 10% and 90% points. Its count includes its share of the bonds, so a formally empty shell has one too.", "Energies are from the Fermi level, and states are counted down to −12 eV, or −17 for Ti 3d. A shell may have gaps between its marks, so its centre is a mean and needn't be a level. Weight in a distant band can pull a mark far out, and the centre too.", "Densities of states are of both spins, and are converged to about 5%, except beside narrow peaks and in dips. Those at the Fermi level are averaged over about 0.1 eV, so beside a steep edge they take in its tail.", "The rest of the states lies in shells that aren't named, such as most elements' outer s, or in no orbital, as between the atoms. Most metals' empty p shells aren't projected on, so their neighbours' counts and shares take in part of that weight.", "These states are calculated without spin–orbit coupling, which would split Pt 5d."], "caution": "The crystal's structure or ground state is in some doubt; see the notes after the results.", "values": {"filled_shells": {"Ti 3d": {"electrons_per_atom": 2.8, "centre_eV": -2.48, "lower_mark_eV": -5.4, "upper_mark_eV": -0.3}, "Pd 4d": {"electrons_per_atom": 9.2, "centre_eV": -3.46, "lower_mark_eV": -5.4, "upper_mark_eV": -1.6}, "Pt 5d": {"electrons_per_atom": 8.9, "centre_eV": -3.86, "lower_mark_eV": -5.6, "upper_mark_eV": -1.7}}, "states_at_the_fermi_level_per_eV_per_atom": 0.56, "mean_states_per_eV_per_atom_in_ranges_from_the_fermi_level": {"−1.5 to 0 eV": 0.65, "−0.3 to 0 eV": 0.56, "0 to 0.3 eV": 0.59, "0 to 1.5 eV": 0.88}, "shares_at_the_fermi_level_percent": {"Ti 3d": 65, "Pd 4d": 10, "Pt 5d": 7, "the rest": 18}, "states_at_the_fermi_level_per_eV_per_atom_of_its_element": {"Ti 3d": 1.09, "Pd 4d": 0.17, "Pt 5d": 0.12}}, "structure": {"cell": {"a": 5.003, "b": 4.428, "c": 8.228}, "sites": [["Ti", "4c", 0.1706, 0.25, 0.1413], ["Pd", "4c", 0.141, 0.25, 0.8202], ["Pt", "4c", 0.1642, 0.25, 0.4762]], "relaxed_in": "r²SCAN", "starting_structure": "a calculated one from the Alexandria database"}, "ground_state": {"method": "r²SCAN", "program": "our DFT code", "energy_above_hull_meV_per_atom": 20, "magnetic_order": "none"}, "notes_on_the_results": {"notes": ["Within 1.5 eV of the Fermi level the density of states, per eV and atom and averaged over about 0.1 eV, is highest (1.41) at +1.30 eV. Within 1.5 eV of the Fermi level it is lowest (0.38) at −1.15 eV.", "The remaining notes are on the crystal's structure and ground state.", "Started from a learned potential's guess instead, DFT relaxes the crystal into another form, with space group Pnma and 15.16 Å³ per atom, which is 10 meV per atom lower, and which the energy above the hull doesn't count."]}, "run_times": {"this_property": ["Our DFT code, r²SCAN single point with density of states (12 atoms, 280 k-points, 1,560-point k-mesh for the density of states): 45 s on 16 vCPUs (AMD EPYC)."]}}